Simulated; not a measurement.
{"formula": "FeCoGaAl", "space_group": "I-4m2", "property": "magnetic ground state among collinear orders", "method": {"name": "r²SCAN", "program": "dft", "known_error": "On metals of V to Ni other than oxides and halides in our tests, it told rightly whether a magnet has a net moment or is an antiferromagnet in 82 of 96, made strong magnets' net moments 14% too large on average, and gave moments to 13 of 22 that have no magnetic order. Its competing phases and elements may have used any of our builds. Put on one zero, their energies agreed within 0.13 meV per atom in nine of ten, but about one magnetic run in fifty ended in another state."}, "notes": ["The moments are spins alone, and a site's is that within a sphere whose radius is about 0.4 of its atom's shortest bond.", "r²SCAN puts the magnetic metals Cr, Fe and Co too low in energy beside many of their compounds, so one that has been made can seem unstable, most of all where that element is among its competing phases.", "Plain r²SCAN's moments in the antiferromagnetic metals that we tested were about right where the measured ones are large, but 1 to 2 μB too high where those are about 2 μB or less. Plain r²SCAN also gives moments, small or large, to many metals that have no magnetic order."], "caution": "Some of these results are doubtful; see the notes after them.", "structure": {"cell": {"a": 3.903, "c": 6.315}, "sites": [["Fe", "2a", 0, 0, 0], ["Co", "2b", 0, 0, 0.5], ["Ga", "2c", 0, 0.5, 0.25], ["Al", "2d", 0, 0.5, 0.75]], "relaxed_in": "r²SCAN", "starting_structure": "a calculated one from the Alexandria database"}, "values": {"magnetic_order": "antiferromagnetic", "kind_of_order_is_decided_in_this_method": true, "net_moment_μB_per_formula_unit": 0.0, "site_moments_μB": {"Fe": [2.1, -2.1], "Co": [0.75, -0.75]}, "list_of_orders": [{"order": "the ground state's order (spins opposed in 2/3 of the Co–Fe pairs at 2.86 Å and 2/3 of the Fe–Fe pairs at 4.05 Å)", "energy_meV_per_magnetic_atom": -1.8}, {"order": "spins opposed in half of the Fe–Fe pairs at 4.05 Å (1.3 μB on Fe and 0.1 μB on Co)", "energy_meV_per_magnetic_atom": -0.3}, {"order": "Co opposed to Fe (spins opposed in all of the Co–Fe pairs at 2.86 Å and none of the Fe–Fe pairs at 4.05 Å) (1.3 μB on Fe)", "energy_meV_per_magnetic_atom": 0}]}, "ground_state": {"method": "r²SCAN", "program": "dft", "energy_above_hull_meV_per_atom": 101}, "notes_on_the_results": {"notes": ["By their coarse meshes of k-points, the list's energies can be several meV off.", "The crystal's relaxation began in space group F-43m with 4 atoms in the primitive cell, and didn't keep that symmetry.", "Spins are opposed in all of the Co–Fe pairs at 2.76 Å and in none at 3.16 Å. The spins form alternating (100) layers, 2.0 Å apart. In the usual cubic axes of the undistorted crystal, they are (110) layers.", "This is the lowest state found from 16 collinear starts. The list's distances and energies, per Fe or Co atom, are from rougher runs with fewer k-points, on the structure relaxed from parallel spins. With the two compared states relaxed and with the full k-points, this state lies 97 meV per Fe or Co atom below the state that parallel spins led to. Some spins of a parallel start turned over by themselves, so there is no relaxed parallel state to compare with. The list leaves out further states, from +3.4 up.", "This order ends lower than in the list, after a relaxation that strains the crystal by up to 9.7%."]}}